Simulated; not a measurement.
{"material": "amorphous Al₅₉Na₃₀Ti₁₁ oxide", "family": "silicate glasses and oxynitrides", "design": {"base": "Al", "second": "Ti", "second_percent": 11, "third": "Na", "third_percent": 30, "fourth": null, "fourth_percent": 0, "nitrogen": 0}, "nominal_atomic_percent": {"Al": 26.16, "Na": 13.3, "O": 55.65, "Ti": 4.88}, "method": "One cell of this glass, which learned potentials quenched from the melt and DFT then relaxed. One cell's values scatter about the glass's. Springs kept the hot anions from pairing. So fast a quench leaves more disorder than a real glass has, and the composition may really crystallise or unmix. VASP then calculated the cells in r²SCAN+rVV10 at one k-point, without spin. A cell counts as relaxed if no force is over 0.15 eV/Å. A learned potential proposes how the ions follow a strain or a field, and directions in which it slides are pinned. That can leave one cell's modulus a fifth too high. The moduli are Voigt's averages, an upper bound. Neighbours are counted within 1.32 times the cation's usual distance to its three nearest anions, and their means are over the cations. The mean bond length averages each kind of bond's median. The formation energy is from the elements' crystals and molecules, whose runs had their own cutoff and k-meshes, with no correction. The electrons' responses are plain r²SCAN's. The spectrum is of independent electrons on a finer mesh, with the empty bands raised by HSE06's shift. Tauc's line is fitted where α is 30,000 to 200,000 per cm, and no gap is given where it ends well below the cells' lowest transitions. The index is at 633 nm, from ε∞ in a finite field, with that spectrum's dispersion.", "check_against_measurements": {"summary": "Against measurements on dense films and bulk glasses of oxides and oxynitrides, this method's mean error, and its root-mean-square error in a change, were: density 1% low and 5% (45 cases); Young's modulus 18% low and 21% (29 cases); index 1% high and 3% (34 cases); dielectric constant κ 3% low and 37% (76 cases); Tauc gap 13% low and 23% (31 cases, and 1 with no value). Over amorphous materials of all sorts, they were 1% high and 2% for 50 bond lengths, and 1% high and 13% for 53 coordination numbers. No formation energy or thermal conductivity was compared.", "properties": {"density": {"bar": "met", "least_change_taken_as_resolved": "12%"}, "Young's modulus": {"bar": "missed, with an error in a change of 21% (23% among films), against a bar of 11% and 64% for predicting no change", "least_change_taken_as_resolved": "26%"}, "refractive index": {"bar": "missed, with an error in a change of 4.1% among films, against a bar of 3.5% and 19% for predicting no change", "least_change_taken_as_resolved": "7%"}, "dielectric constant κ": {"bar": "missed, with an error in a change of 37% (45% among films), against a bar of 15% and 90% for predicting no change", "least_change_taken_as_resolved": "57%"}, "Tauc gap": {"bar": "missed, with an error in a change of 23%, against a bar of 9% and 39% for predicting no change", "least_change_taken_as_resolved": "26%"}, "mean bond length": {"bar": "missed, with an error in a change of 2.7% among films, against a bar of 2% and 22% for predicting no change", "least_change_taken_as_resolved": "4%"}, "mean coordination number": {"bar": "missed, with an error in a change of 13% (15% among films), against a bar of 10% and 69% for predicting no change", "least_change_taken_as_resolved": "17%"}}}, "atoms_in_the_cell": {"Al": 27, "Na": 13, "O": 57, "Ti": 5}, "density_g_per_cm3": 2.847, "youngs_modulus_gpa": 95.893, "mean_coordination": 4.844, "mean_bond_length_angstrom": 2.027, "formation_energy_ev_per_atom": -3.011, "static_dielectric_constant": 8.023, "refractive_index": 1.667, "tauc_gap_ev": 4.707, "bulk_modulus_gpa": 72.858, "shear_modulus_gpa": 37.439, "electronic_dielectric_constant": 2.718, "hse06_gap_between_levels_at_gamma_ev": 4.743, "failures": [], "structure_from_the_learned_potential": {"cubic_cell_side_angstrom": 10.85, "positions_angstrom": {"Al": [[1.987, 8.403, 3.504], [2.017, 3.165, 1.475], [2.488, 10.038, 5.7], [0.385, 1.225, 4.395], [5.17, 8.48, 4.718], [2.744, 0.509, 2.818], [5.049, 2.117, 1.605], [10.502, 4.188, 3.283], [9.867, 10.266, 10.088], [10.029, 7.173, 3.283], [5.737, 10.843, 6.64], [5.863, 6.651, 10.83], [7.145, 0.028, 4.211], [0.179, 4.478, 10.0], [5.93, 1.758, 9.674], [7.621, 3.174, 3.151], [8.707, 5.565, 1.105], [2.024, 5.887, 8.091], [9.131, 2.082, 8.773], [10.096, 9.625, 5.002], [3.865, 3.209, 8.131], [3.566, 0.328, 8.244], [7.14, 8.138, 2.325], [8.978, 0.085, 2.41], [0.148, 10.758, 7.449], [1.965, 9.109, 9.103], [3.709, 4.357, 10.475]], "Na": [[4.855, 5.159, 2.476], [0.688, 9.868, 1.432], [10.266, 7.288, 9.424], [10.739, 4.085, 6.359], [8.001, 6.304, 4.984], [7.117, 4.453, 9.058], [0.081, 7.179, 6.12], [6.203, 9.566, 9.783], [4.373, 9.817, 0.916], [8.582, 2.444, 0.637], [1.283, 1.651, 10.041], [4.131, 1.783, 5.002], [1.666, 6.214, 1.413]], "O": [[10.383, 0.677, 8.91], [2.768, 1.881, 8.338], [2.106, 0.708, 4.526], [1.151, 4.24, 2.462], [9.474, 0.142, 0.766], [3.357, 10.038, 9.582], [2.644, 9.669, 2.427], [4.957, 7.34, 6.096], [4.541, 5.005, 4.769], [10.631, 0.821, 6.02], [7.297, 3.915, 4.698], [6.169, 8.149, 0.863], [0.426, 5.231, 8.424], [3.933, 10.8, 6.507], [1.801, 3.989, 10.706], [2.118, 5.973, 6.306], [10.21, 5.636, 0.206], [9.041, 2.859, 7.166], [3.256, 4.778, 8.654], [4.936, 3.25, 9.575], [6.504, 5.392, 7.007], [1.79, 10.143, 7.507], [1.044, 9.154, 4.982], [8.592, 7.016, 2.174], [5.54, 1.002, 0.335], [0.511, 9.368, 10.068], [3.393, 8.701, 4.809], [8.49, 10.439, 5.31], [8.612, 9.27, 9.351], [4.354, 5.827, 0.319], [4.789, 3.095, 6.673], [7.577, 2.25, 9.559], [1.691, 1.464, 1.758], [9.391, 8.107, 4.57], [8.015, 1.4, 3.227], [7.651, 9.81, 2.755], [2.013, 7.462, 8.743], [10.228, 5.653, 4.178], [8.261, 0.491, 7.682], [6.676, 1.29, 5.666], [10.14, 9.289, 6.967], [5.81, 7.173, 9.129], [4.356, 1.135, 2.869], [6.433, 9.304, 7.336], [8.941, 4.091, 2.263], [10.511, 2.78, 4.298], [6.122, 7.548, 3.619], [5.383, 0.709, 8.345], [0.568, 7.872, 2.532], [3.761, 3.31, 1.193], [10.387, 10.773, 3.475], [8.133, 7.453, 7.278], [2.737, 6.709, 3.538], [5.768, 10.067, 4.877], [7.257, 5.585, 0.169], [10.115, 3.027, 9.89], [6.278, 3.231, 2.108]], "Ti": [[3.42, 6.432, 5.158], [5.86, 4.252, 5.791], [8.344, 9.282, 7.548], [6.272, 7.254, 7.453], [8.507, 1.407, 6.187]]}}, "structure_relaxed_by_dft": {"cubic_cell_side_angstrom": 10.832, "positions_angstrom": {"Al": [[1.985, 8.39, 3.502], [2.024, 3.166, 1.474], [2.483, 10.018, 5.687], [0.383, 1.225, 4.383], [5.159, 8.466, 4.699], [2.75, 0.508, 2.811], [5.051, 2.124, 1.608], [10.494, 4.187, 3.288], [9.851, 10.242, 10.07], [10.007, 7.171, 3.282], [5.724, 10.831, 6.621], [5.844, 6.646, 10.816], [7.124, 0.043, 4.187], [0.174, 4.473, 9.991], [5.92, 1.753, 9.656], [7.624, 3.182, 3.148], [8.692, 5.562, 1.101], [2.011, 5.862, 8.066], [9.13, 2.083, 8.773], [10.08, 9.619, 4.998], [3.848, 3.192, 8.125], [3.557, 0.314, 8.228], [7.128, 8.131, 2.316], [8.962, 0.091, 2.397], [0.152, 10.728, 7.444], [1.976, 9.08, 9.094], [3.697, 4.356, 10.457]], "Na": [[4.867, 5.158, 2.472], [0.696, 9.864, 1.433], [10.265, 7.283, 9.397], [10.718, 4.105, 6.338], [7.977, 6.298, 4.975], [7.08, 4.454, 9.054], [0.07, 7.159, 6.107], [6.162, 9.542, 9.749], [4.384, 9.801, 0.918], [8.527, 2.443, 0.645], [1.263, 1.643, 10.051], [4.093, 1.797, 4.994], [1.668, 6.208, 1.411]], "O": [[10.361, 0.673, 8.894], [2.753, 1.864, 8.346], [2.102, 0.704, 4.514], [1.167, 4.235, 2.475], [9.465, 0.151, 0.756], [3.386, 9.99, 9.559], [2.652, 9.65, 2.423], [4.948, 7.321, 6.072], [4.548, 4.98, 4.752], [10.61, 0.777, 5.995], [7.305, 3.919, 4.692], [6.154, 8.147, 0.857], [0.415, 5.211, 8.403], [3.922, 10.784, 6.49], [1.797, 3.994, 10.694], [2.109, 5.951, 6.283], [10.193, 5.644, 0.203], [9.067, 2.83, 7.156], [3.245, 4.765, 8.639], [4.927, 3.245, 9.56], [6.479, 5.367, 7.002], [1.794, 10.119, 7.502], [1.04, 9.134, 4.975], [8.575, 7.012, 2.17], [5.536, 1.003, 0.34], [0.523, 9.36, 10.052], [3.386, 8.682, 4.803], [8.469, 10.434, 5.291], [8.597, 9.241, 9.34], [4.331, 5.831, 0.318], [4.767, 3.08, 6.664], [7.563, 2.251, 9.531], [1.699, 1.46, 1.748], [9.368, 8.107, 4.564], [8.006, 1.409, 3.208], [7.636, 9.8, 2.745], [1.992, 7.436, 8.718], [10.21, 5.652, 4.177], [8.235, 0.481, 7.673], [6.663, 1.308, 5.655], [10.116, 9.264, 6.961], [5.805, 7.16, 9.114], [4.36, 1.142, 2.874], [6.414, 9.29, 7.324], [8.939, 4.096, 2.259], [10.493, 2.779, 4.305], [6.108, 7.527, 3.604], [5.374, 0.71, 8.325], [0.567, 7.865, 2.531], [3.764, 3.308, 1.187], [10.369, 10.759, 3.461], [8.106, 7.43, 7.246], [2.74, 6.696, 3.523], [5.764, 10.05, 4.871], [7.229, 5.568, 0.183], [10.098, 3.017, 9.908], [6.28, 3.238, 2.105]], "Ti": [[3.418, 6.404, 5.138], [5.856, 4.221, 5.783], [8.323, 9.259, 7.54], [6.26, 7.235, 7.433], [8.49, 1.394, 6.183]]}}, "run_times": ["melt and quench on the learned potential PET-MAD-S 1.6 (with VASP's single points, to correct its pressure), 6 runs (97 to 102 atoms): 6,269 to 6,856 s each on 4 vCPUs (AMD EPYC).", "r²SCAN+rVV10 relaxation in VASP, 6 runs (97 to 102 atoms): 570 to 1,937 s each on 16 vCPUs (AMD EPYC, Intel Xeon).", "r²SCAN response to a field in VASP, 4 runs (97 to 102 atoms): 1,201 to 2,758 s each on 16 vCPUs (AMD EPYC).", "r²SCAN+rVV10 force constants in VASP, 4 runs (97 to 102 atoms): 1,232 to 1,383 s each on 16 vCPUs (AMD EPYC).", "r²SCAN+rVV10 elastic constants in VASP, 6 runs (97 to 102 atoms): 1,470 to 2,737 s each on 16 vCPUs (AMD EPYC, Intel Xeon).", "HSE06 levels in VASP, 4 runs (97 to 102 atoms): 105 to 166 s each on 16 vCPUs (AMD EPYC, Intel Xeon).", "r²SCAN optical spectrum in VASP, 4 runs (97 to 102 atoms): 486 to 642 s each on 16 vCPUs (AMD EPYC, Intel Xeon)."]}